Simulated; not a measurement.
{"formula": "SrCo3Ga2", "space_group": "P6/mmm", "property": "Bader charges", "method": {"name": "r²SCAN, with Bader's analysis of the density", "program": "our DFT code", "known_error": "In our tests on over 100 crystals, our DFT code's and VASP's mean charges of an element differed by 0.01 e in the median, and by about 0.3 e at most, in perchlorates, where our DFT code's match a calculation with all the electrons."}, "notes": ["A Bader charge is not an oxidation state: in a salt it's usually smaller, and in an alloy it also counts how the atoms share the space.", "Our own script averages the atoms' charges, and gives any maximum of the density on a bond between two like atoms of a non-metal or metalloid to those atoms.", "Electrons between the atoms, as in an electride, count as an atom's unless the density has a maximum there.", "The remaining notes are on the crystal's structure and ground state.", "r²SCAN puts the magnetic metals Cr, Fe and Co too low in energy beside many of their compounds, so one that has been made can seem unstable, most of all where that element is among its competing phases.", "r²SCAN can give a metal moments that are too large, or that the real one lacks, and can choose the wrong order."], "caution": "The crystal's structure or ground state is in some doubt; see the notes after the results.", "values": {"mean_charges_e": {"Sr": 1.3, "Co": -0.32, "Ga": -0.17}, "mean_basin_volumes_Å3": {"Sr": 17.5, "Co": 16.1, "Ga": 15.7}}, "structure": {"cell": {"a": 5.444, "c": 3.79}, "sites": [["Sr", "1a", 0, 0, 0], ["Co", "3g", 0.5, 0, 0.5], ["Ga", "2c", "1/3", "2/3", 0]], "relaxed_in": "r²SCAN", "starting_structure": "a calculated one from the Alexandria database"}, "ground_state": {"method": "r²SCAN", "program": "our DFT code", "energy_above_hull_meV_per_atom": 235, "magnetic_order": "ferromagnetic", "kind_of_order_is_decided_in_this_method": false}, "notes_on_the_results": {"notes": ["The remaining notes are on the crystal's structure and ground state.", "The search of magnetic orders also led to another form, with space group P6/mmm and 16.03 Å³ per atom, which is 5 meV per atom lower, and which the energy above the hull doesn't count.", "The magnetic order is undecided, since the lowest states are too close to rank with confidence."]}, "run_times": {"this_property": ["Our DFT code, r²SCAN single point with Bader charges (6 atoms, 1,134 k-points, spin-polarised): 1.7 min on 4 vCPUs (Intel Xeon)."]}}